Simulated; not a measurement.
{"formula": "Ho2CF2", "space_group": "P-3m1", "property": "refractive index and optical absorption", "method": {"name": "r²SCAN by independent particles, moved to HSE06's gap, without excitons, local fields, phonons or spin–orbit coupling", "program": "our DFT code"}, "notes": ["The 4f electrons of Ho are held in the core, so every transition from or to them is missing, and the real crystal can absorb light below these onsets.", "The onsets share the error of HSE06's gap. In our tests on six semiconductors with 4f electrons in the core, HSE06's gap was narrower than the measured one, mostly an edge of absorption, by 0.35 eV on average and by up to 0.6.", "The remaining notes are on the crystal's structure and ground state.", "Ho is calculated as trivalent, with its 4f electrons held in the core, so their moment and levels are left out. Its PAW file is pslibrary's, regenerated with an added f projector that was set by agreement with VASP.", "The gap in r²SCAN is typically 20 to 30% too narrow, by our tests."], "structure": {"cell": {"a": 3.633, "c": 6.25}, "sites": [["Ho", "2d", "1/3", "2/3", 0.2144], ["C", "1a", 0, 0, 0], ["F", "2d", "1/3", "2/3", 0.6125]], "relaxed_in": "r²SCAN", "starting_structure": "a calculated one from the Materials Project"}, "values": {"refractive_index_at_long_wavelengths": 2.47, "electronic_permittivity": 6.09, "refractive_index_at_589_nm": 3.09, "refractive_index_at_589_nm_by_polarisation": {"across c": 3.35, "along c": 2.5}, "birefringence_at_long_wavelengths": 0.247, "birefringence_at_589_nm": 0.85, "abbe_number": null, "onset_of_direct_absorption_at_1_per_μm_eV": 2.13, "onset_above_band_gap_eV": 0.2, "onset_of_direct_absorption_at_10_per_μm_eV": 2.28, "direct_absorption_at_589_nm_per_μm": 0, "efficiency_of_an_ideal_solar_cell_0.5_μm_thick_by_direct_absorption_percent": 17.8}, "ground_state": {"method": "r²SCAN", "program": "our DFT code", "energy_above_hull_meV_per_atom": 0, "magnetic_order_without_4f_moments": "none"}, "notes_on_the_results": {"notes": ["Every transition is moved up by 0.55 eV, which makes the least direct gap 2.13 eV, as in HSE06. The band gap in HSE06 is 1.93 eV, and without phonons nothing is absorbed between the two.", "The transition across r²SCAN's least direct gap, at M, is allowed: its Kane energy 2|p|²/m is 1.27 eV, as a mean over polarisations (1.9 across c and 0.00 along c).", "Some polarisation reaches 1 per μm at 2.13 eV, and at 2.39 eV all of them do, a spread of 0.26 eV. By axis, it is first reached at 2.13 eV across c and 2.39 eV along c.", "Up to 9 eV, the mean ε₂, smoothed, has peaks of 5.2 at 2.8 eV, 5.7 at 4.1 eV, 4.0 at 5.4 eV and 7.1 at 8.1 eV.", "The mean index rises by 0.2035 from 656 to 486 nm, for an Abbe number of 10.4, which doesn't count, since the crystal absorbs at or near those wavelengths.", "Sunlight (AM1.5G) offers 16.3 mA/cm² above the band gap of 1.93 eV, of which a film 500 nm thick on a mirror, with no reflection at its front, absorbs 11.9 by direct transitions. With only the radiative loss of a perfect absorber with that gap, a film's efficiency would be 17.8%."], "on_the_method": {"known_error": "We have no test with 4f electrons held in the core, and in our tests on 54 other crystals with direct gaps over 1.2 eV, it missed the refractive index measured below the gap by 3% on average."}}, "run_times": {"this_property": ["Our DFT code, HSE06 single point with band energies (5 atoms, 243 k-points, bands at 4 k-points): 54 s on 16 vCPUs (AMD EPYC).", "Our DFT code, r²SCAN single point with independent-particle optics, 2 runs (5 atoms, 288 k-points): 5 s (1 k-point for the optics, 18 empty bands) and 22 s (26 empty bands) on 4 vCPUs (AMD EPYC).", "Together these used 16 vCPU-minutes."]}}